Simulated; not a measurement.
{"formula": "YVO4", "space_group": "I4_1/amd", "property": "quasiparticle band gap", "method": {"name": "G₀W₀ from r²SCAN with the DFT code's correction for the incomplete basis, without phonons or spin–orbit coupling, but for the values that name the coupling", "program": "The DFT code, with the basis correction from", "known_error": "In our tests on 28 compounds of Ti, V or Cr, G₀W₀ from r²SCAN with the basis correction and the self-energy's diagonal alone missed 9 measured band gaps by 0.3 eV on average (by 6% in the median) and by 0.9 at worst, and was too wide in 7 and too narrow in 2. It lay from 0.27 eV below to 2.61 eV above the 19 measured optical gaps, which excitons can lower, and differed from them by 32% in the median. Spin–orbit coupling was included in 24 of those tests."}, "notes": ["For the gap with spin–orbit coupling, each band edge is moved as the coupling moves it in r²SCAN.", "Excitons absorb light below this gap: by some tens of meV in a covalent semiconductor, by up to several tenths of an eV in an oxide, and by 1 to 4 eV where molecular ions or separate groups, such as NO₂⁻ or VO₄³⁻, hold them."], "caution": "Some of these results are doubtful; see the notes after them.", "structure": {"origin_choice": 2, "cell": {"a": 7.129, "c": 6.284}, "sites": [["Y", "4a", 0, 0.75, 0.125], ["V", "4b", 0, 0.25, 0.375], ["O", "16h", 0, 0.066, 0.2014]], "relaxed_in": "r²SCAN", "starting_structure": "a measured one from the Crystallography Open Database"}, "values": {"band_gap_eV": 4.97, "gap_type": "direct, or nearly so", "valence_top_at": "Γ", "conduction_bottom_at": "Γ", "least_direct_gap_eV": 4.97, "numerical_error_eV": 0.25, "quasiparticle_weight_at_valence_top": 0.75, "quasiparticle_weight_at_conduction_bottom": 0.76, "gap_between_the_same_states_in_r²SCAN_eV": 3.34, "gap_between_the_same_states_with_bare_exchange_eV": 15.3, "band_gap_with_spin_orbit_eV": 4.97, "least_direct_gap_with_spin_orbit_eV": 4.97}, "measured": ["Measured: band gap 3.8 eV.", "Measured: band gap 3.5 eV.", "Measured: optical gap 4.0 eV (approximate absorption edge)."], "ground_state": {"method": "r²SCAN", "program": "dft", "energy_above_hull_meV_per_atom": 0, "band_gap_eV": 3.34, "magnetic_order": "none"}, "notes_on_the_results": {"notes": ["Other k-points, in another valley or along a flat band, lie so near an edge in energy that whether the gap is direct is too close to tell.", "On 64 k-points, with the screening and the empty bands cut off at 100 eV, G₀W₀'s gap is an unconverged 5.21 eV between the final edge states. Extrapolating the mesh, from 32 and 64 points, changes that by 0.00 eV. The DFT code's own correction for the incomplete basis, taken from two further runs on that finer mesh, one without it and one with it and with the program's own choice of bands and screening cutoff, changes it by −0.23 eV. The numerical error is about ±0.25 eV, mostly from the basis. The basis's share of that error isn't measured for this crystal, but is taken as 40% of the correction, and at least 0.25 eV.", "The compact d levels of V converge very slowly with the basis in GW, so where they form a band edge, the gap rests on the DFT code's correction for that basis, and may be off by a few tenths of an eV. Its accuracy isn't established for V, where the error may be larger.", "Spin–orbit coupling changes r²SCAN's gap by under 0.02 eV.", "As is usual, this G₀W₀ takes only the self-energy's diagonal, and linearises the quasiparticle equation. The weights Z are from the runs without the basis correction.", "The DFT code gives the quasiparticle levels and their correction for the basis, and our own scripts extrapolate them in k-points and interpolate them onto a denser mesh of k-points.", "The remaining notes are on the crystal's structure and ground state.", "Only estimates put some other structures of this formula higher, so one may still be lower. They rest on stored DFT results in the DFT code's r²SCAN and the DFT code's r²SCAN+rVV10, shifted by a fit to the scale of the DFT code's r²SCAN. Only the shift depends on structures that a learned potential relaxed."]}, "run_times": {"this_property": ["G₀W₀@r²SCAN quasiparticle energies with their ground state (12 atoms, 32 k-points, 411 bands, 100 eV screening cutoff): 3.0 min on 4 vCPUs (AMD EPYC).", "G₀W₀@r²SCAN quasiparticle energies with their ground state (12 atoms, 4×4×4 k-mesh, 411 bands, 100 eV screening cutoff): 2.9 min on 16 vCPUs (AMD EPYC).", "r²SCAN single point with band energies, 2 runs (12 atoms, 4×4×4 k-mesh): 3 s (bands at 1 k-point) and 4 s (bands at 10 k-points) on 4 vCPUs (AMD EPYC).", "G₀W₀@r²SCAN quasiparticle energies without the basis correction, with their ground state (12 atoms, 4×4×4 k-mesh, 411 bands, 100 eV screening cutoff): 45 s on 4 vCPUs (Intel Xeon).", "G₀W₀@r²SCAN quasiparticle energies with the basis correction, with their ground state (12 atoms, 4×4×4 k-mesh, 300 bands, 100 eV screening cutoff): 44 s on 4 vCPUs (Intel Xeon).", "r²SCAN+SOC single point with band energies (12 atoms, 4×4×4 k-mesh, with a search for the band edges): 26 s on 16 vCPUs (AMD EPYC).", "Together these used 72 vCPU-minutes."]}}